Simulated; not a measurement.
{"film": "W", "face": "W(110)", "precursor": "WOCl4", "co_reactants": ["Zn(C2H5)2"], "about": "A calculated cycle of thermal atomic layer deposition (ALD), in growth on one face of the film itself, so it says nothing of nucleation on another material. Its values are calculated, and use a measurement only where they say so. The precursor and the process may never have been tried, and volatility wasn't calculated. * marks an adsorbed species, (g) a gas and (s) a solid. Formulas show which atoms are joined, and no multiple bonds.", "caveat": "In rev-vdW-DF2's tests of this slab with Cl, CO and an adatom, a finer k-mesh than the energies' moved an energy of adsorption by up to 0.04 eV (2.1%), a wider cell (where the site was the same) by 0.010 eV (0.5%), and more held layers by 0.02 eV (0.8%), where the percentages are of those energies' mean size.", "series": ["Thermal ALD on W(110) with Zn(C2H5)2, in which the metal's precursor changes", "Thermal ALD on W(110) from WOCl4, in which the co-reactant changes", "Thermal ALD from WOCl4 and Zn(C2H5)2, in which the film or its face changes"], "conditions": "WOCl4 at 10 Pa for 2 s, then Zn(C2H5)2 at 100 Pa for 10 s, each followed by 5 s in vacuum.", "method": {"slab": "The slab was cut from the crystal at rev-vdW-DF2's lattice (a = 3.172 Å), and is 6.7 Å thick, with its lowest 50% of atoms held.", "dft": "Plane-wave PAW DFT in our DFT code. Each adsorbed fragment and each step was calculated alone on a slab about 11 to 14 Å wide. Learned potentials proposed poses and paths, and rev-vdW-DF2 gave the structures and the adsorbates' harmonic vibrations. r²SCAN+rVV10, optB88-vdW and RPBE are single points on those. optB88-vdW is close kin to rev-vdW-DF2, so their agreement shows little. RPBE has no dispersion, and can leave a molecule unbound on those structures, which acts as a false barrier to its landing, so its kinetics means little for bulky precursors.", "network": "The steps were listed by rule: the loss of each ligand, the scissions of small fragments, chosen transfers of H and of ligands, and the ways to volatile products. A step outside that list may be faster. A metal complex or silane that any of our cycles doses is taken only in the pose in which it lands, even where a step makes it on the face. Some have a form that is lower by 0.2 to about 2 eV, so such a step can be far too slow. No step here joins C* to C2*, which can matter. The co-reactant by itself runs on all this cycle's steps, which depend on the precursor's ligands, so its own deposit, and whether growth counts as self-limited, can differ greatly between cycles on one face.", "rates": "Harmonic transition-state theory, on the adsorbates' own modes less a saddle's lowest, with those under 50 cm⁻¹ raised to that, and ideal gases with their full entropy. There's no tunnelling, and equivalent paths count once. Diffusion and a molecule's landing in its adsorbed state are assumed to have no barrier. An atom joins or leaves a solid, with no barrier, as a bare adatom. On a flat face a lone one usually lies well above the solid, so the last ligand may leave more easily at a real step or island. A metal atom can also do so with one of the face's O, as at a kink, and in a further run with one halogen. Either can give etching, which may or may not be real. Where DFT's layers of a compound film's own elements, or of Al or Zn, gather into islands, atoms also pass straight between those and the solids, which can speed etching as well as growth, though a step's values are a lone adatom's. Other atoms first have to leave theirs.", "simulation": "Our own mean-field rate equations, with 15 sites a nm² and nothing fitted to measurements, ran from the clean face for up to 100 cycles. Residues can go on building up for thousands, so even a growth that isn't marked as still changing may later fall, or stop. By-products never return, one with a metal, Si or B but no C or H leaves no faster than its vapour pressure in that functional allows (where it isn't also a reactant, and the calculated solids and 100 Pa of O2 can make it up; RPBE's is often many powers of ten above the others', and can give false etching), and the face keeps its structure. In a cycle, residues stay on top and block the face, and a solid that their chemical potentials favour is only noted. The precursor was also run by itself, on the steps that all its cycles on this face share, and once more with its metal's carbides, nitrides, oxides and phosphides free to grow and one atomic layer of the film within reach. Any carbon of its own can also become graphite, with no barrier, in a third such run, and in no other. In those three its own O, and its N except on a nitride, are crowded as its other fragments are. No other solid has a surface of its own, so the model can miss the growth of an oxide that ends a real window. The cycles ended sooner only where they repeated exactly, or were very slow to integrate. Any others are marked as still changing if their deposit varied by over 5% plus 0.005 atoms a nm² in the last 30, unless they swing. A swing's mean can depend on the time steps. Bare foreign adatoms that are under 1e-20 a site name no solid, unless the face also holds islands of them, or bare carbon chains.", "crowding": "A fragment's binding weakens as in DFT's layers of it, or of one with the same two or more atoms other than H, and steeply beyond the densest, which a small cell can make too sharp for a large ligand. Any other, and NH3, is raised by the layer's spreading pressure times its van der Waals footprint, and if it's volatile by at most its binding. Any attraction in DFT's layers is left out, unless single atoms gather into islands. A gas with a calculated vapour pressure counts as volatile above 1e-4 Pa, a sharp switch that can itself start or stop the growth. Only this cycle's own layers lend their curves, so another cycle on this face may crowd the same fragment differently. A molecule that may lie on top of the layer takes almost no room, so one that evaporates slowly can pile up past a layer. A metal complex's saddle is raised as its reactants are, and any other by the mean of its two sides. There are no hydrogen bonds between unlike species, so NH3 and H2O are hindered too much. In 5678 of our rev-vdW-DF2 calculations of a fragment or a saddle in a layer of another, made after this rule was chosen, the mean rise was 0.52 eV, and 0.80 eV by this rule, whose mean error was 0.50 eV (77% of the rises' mean size). 40% of those layers were of O, CO, Cl or F, and 75% on pure metals. A full layer can jam, since a step's products need their whole size in it, which can give a false lack of growth. Growth can be very sensitive to those sizes: making one residue 7% smaller cut one cycle's a hundredfold, and giving fragments that differ only in H their own sizes, in place of one, moved some onsets by over 200 K, in several functionals alike. The model also assumes that H crowds only H, that bare metal atoms crowd only each other, that a co-reactant's own O, N, halogen, Si, B, Al or Zn species crowd only each other (but for O beside a halide or oxide precursor), and that all the rest crowd each other. In DFT's layers those groups do crowd each other. The assumption stands in for a real layer's defects and for reactions on top of it, so the groups' amounts can add up to more than a real face holds. One further run has a single group."}, "checks_against_measurements": ["This model missed our pass mark against published processes (70% of each outcome right, and temperatures within 50 K, better than guessing their median and 75% in order). So did an earlier version, whose cases guided its changes. It ran at its own doses, on flat faces, and is fitted to no case, but wasn't built blind to any. Growth counted, self-limited or not, at any temperature that the paper tried, unless one foreign solid stayed favoured. The figures are rev-vdW-DF2's. Its new cases are too few for a pass. Of 6 processes that grew the metal, it grew it in 3, but all of those are just old cases with one more dose. In 6 that grew an oxide or a nitride, it grew no metal, but nothing else either. For 7 precursors, its temperatures of decomposition were a mean 219 K from the published ones (42% of the absolute temperature; +162 K with its sign), or 120 K (23%; +40 K) if their carbon can become graphite, against 85 K for guessing their median. Many of the published ones are only upper bounds, and one is disputed. On the old cases, which are no test of the changes, it grew the metal in 19 of the 24 that did (RPBE in 4, and rev-vdW-DF2 in 2 if every adsorbate crowds every other), and wrongly in 3 of the 11 that didn't. It was off by 78 K (16%; +58 K) in 18 lowest reported temperatures of growth, against 47 K for guessing, and by 267 K (50%; +255 K) in 8 of decomposition, or 126 K (24%; +37 K) with graphite, against 86 K. Temperatures outside 50 to 650 °C count as those ends, and without graphite 9 of the 15 precursors didn't decompose below 650 °C. Most of the processes that grew the metal burn the ligands of Ru, Rh or Ir, and none confirms the model's growth from a chloride, or of a silicide or an aluminide.", "The model also missed our pass mark on published processes for Co, Cu, Ni, Pt, W and four nitrides, with no silicide or aluminide among them. They were listed beforehand, but the model was then changed after runs on closely related cycles, and a few weren't calculated. In rev-vdW-DF2 it grew the metal in 13 of 15 that did (7 if every adsorbate crowds every other, and 4 in RPBE), though two of those were only a Cu precursor's own decomposition. The count stayed at 13 until more of nitrogen's steps were added, which made it 14, but that came after these results had been seen, so the gain is no test. It grew the metal in just 2 of 12 more that had been set aside as poorer tests. It grew a conducting nitride in 2 of 10 that did, and only from 450 °C. Of 28 that gave an oxide, another nitride or nothing, it wrongly grew the conductor in 11 (4 with that crowding), and nothing in 14. With O₂ or O₃ as the only co-reactant, all 12 processes of Co, Cu, Ni and W really gave oxides, but it gave the metal in 7. It was off by a mean 122 K (23% of the absolute temperature; +89 K with its sign) in 11 lowest reported temperatures of growth, most of all on the nitrides, against 79 K for guessing their median. In 11 temperatures of decomposition, many only bounds and none on Cu or Ni, it was off by 264 K (51%; +264 K), or 135 K (26%; +84 K) with graphite, against 66 K. Those figures count as 650 °C the 2 that didn't grow below that, and the 7 that didn't decompose (1 with graphite).", "Against the tabulated enthalpies of 26 whole reactions of 12 precursors (halides, carbonyls and RuO₄), for each molecule of precursor, the mean absolute error was 1.57 eV (47% of the mean size) in rev-vdW-DF2, 1.59 (47%) in r²SCAN+rVV10, 1.94 (57%) in optB88-vdW and 1.76 (52%) in RPBE. Every one was too far uphill in every method, so the methods' spread doesn't show this error. VASP repeated three of them in all but RPBE, and was a further 0.05 to 0.36 eV uphill (2% to 13% of the error). In rev-vdW-DF2, 93 differences between them of over 0.3 eV (5.1 on average) were 15% off, and 95% had the right sign. So rev-vdW-DF2 missed our pass mark (0.5 eV and 15%). For 3 that burn two precursors' ligands, the mean absolute error was 5.53 eV (8.9% of the mean size) in rev-vdW-DF2, 4.46 (7.1%) in r²SCAN+rVV10, 5.67 (9.1%) in optB88-vdW and 4.88 (7.8%) in RPBE. So rev-vdW-DF2 missed our pass mark (the same).", "Against 15 barriers of small molecules on Ru, Rh, Ir and NiAl, derived from measurements (three are those of functionals that match molecular beams, one of them RPBE), the mean absolute error was 0.41 eV (46% of the mean size) in rev-vdW-DF2, 0.50 (55%) in r²SCAN+rVV10, 0.35 (39%) in optB88-vdW and 0.16 (18%) in RPBE. On average rev-vdW-DF2 put the 7 from the gas 0.56 eV (77%) too low, the 5 splittings on the surface 0.29 eV (31%) too low and the 3 recombinations 0.28 eV (22%) too high. In rev-vdW-DF2, 29 differences between them of over 0.2 eV (0.87 on average) were 58% off, and 86% had the right sign. So rev-vdW-DF2 missed our pass mark (0.2 eV and 25%, with differences under 50% off and 85% right in sign). RPBE met it. Trends between faces are barely tested. No measured case had a halogen, a precursor or a large ligand, or was on Mo or a silicide.", "Against 9 binding energies of H, O and small molecules on Ru, Rh and Ir, derived from measurements, the mean absolute error was 0.33 eV (29% of the mean size) in rev-vdW-DF2, 0.49 (43%) in r²SCAN+rVV10, 0.33 (29%) in optB88-vdW and 0.29 (25%) in RPBE. In rev-vdW-DF2, all of them were too strong. RPBE's error is mostly that of NH₃ and two alkanes, which it binds too weakly or not at all. In rev-vdW-DF2, 7 differences between them of over 0.2 eV (0.61 on average) were 25% off, and 100% had the right sign. So rev-vdW-DF2 missed our pass mark (0.2 eV and 25%, with differences under 50% off and 85% right in sign). Trends between faces are barely tested. No measured case had a halogen, a precursor or a large ligand, or was on Mo or a compound."], "this_network": {"fragments": 66, "steps": {"with a saddle": 108, "with no saddle on their lowest proposed path": 7, "with an estimated top": 7, "dropped, since a fragment of theirs falls apart by itself": 5, "left out for want of a value": 1}, "layers": 13, "left_out": ["Zn(C2H5)2Cl* + WOCl3* → WO(C2H5)Cl3* + Zn(C2H5)Cl*"]}, "how_steps_are_given": "Each functional's list is the reaction energy and the barrier (electronic, in eV), and log10 of the rate constant per second at 200, 300 and 400 °C. All are for the bare face, and count from reactants that lie apart, so crowding changes them. A rate is the constant times each reactant's coverage, and a landing's is for one site at its dose's pressure. The bonds and the prefactor are rev-vdW-DF2's, and the prefactor goes with the electronic barrier at 300 °C. The lists of fastest steps rank only scissions, chosen transfers and desorption, and not additions or most other reverse steps, which may be faster.", "cycle": {"simulation": "rev-vdW-DF2's at 400 °C", "outcome": "no growth of W, with solid C favoured", "route": "A closed route for one unit of film, which doesn't run at any useful rate. It's pieced together from the commonest steps in any of that simulation's cycles, with a preference for taking up a co-reactant and for ordinary by-products.", "net": {"reaction": "WOCl4(g) + 2 Zn(C2H5)2(g) → W(s) + 2 ZnCl2(g) + 3/2 C2H4(g) + 2 C2H6(g) + CO(g) + H2(g)", "electronic energy, and free energy at 200, 300 and 400 °C with each gas at 1 bar, in eV": {"rev-vdW-DF2": [-0.03, -3.11, -3.68, -4.25], "r²SCAN+rVV10": [-0.09, -3.16, -3.74, -4.3], "optB88-vdW": [0.08, -3.0, -3.57, -4.13], "RPBE": [-0.43, -3.51, -4.08, -4.65]}, "agreement": "The functionals agree on the sign at 300 °C, where they differ by up to 0.51 eV, or 14% of its mean size.", "by_other_methods": {"about": "Enthalpy at 298 K, partly from measurement. The gases and the solid's free atoms are in each method, in Gaussians, with rev-vdW-DF2's vibrations. The atoms condense by their elements' measured enthalpies of sublimation (CRC Handbook, 2000), and a compound forms from its elements in rev-vdW-DF2. It has no spin–orbit coupling, whose lowering of a heavy atom would put deposition further downhill. No rate or simulation uses it. Against the tabulated enthalpies of 12 reductions of gaseous halides and oxides by H₂, the mean absolute error was 0.46 eV (20% of the mean size) in ωB97M-V, 0.55 (23%) in ωB97M(2) and 0.35 (15%) in CCSD(T). So ωB97M-V missed our pass mark (0.5 eV and 15%). On the 26 reactions by which the slabs' methods were checked, the mean absolute error was 0.72 eV (21% of the mean size) in ωB97M-V, 0.85 (25%) in ωB97M(2) and 0.32 (9.4%) in CCSD(T). On the 3 that burn ligands, the mean absolute error was 1.68 eV (2.7% of the mean size) in ωB97M-V, 1.68 (2.7%) in ωB97M(2) and 0.32 (2.1%) in CCSD(T) (on the 1 that gave a value). No scored case had Rh or Ir.", "enthalpy_at_25_°C_eV": {"CCSD(T)": -1.33, "ωB97M-V": -2.02, "ωB97M(2)": -1.06}}}, "doses": [{"dose": "WOCl4", "sum": "WOCl4(g) + 2 Zn* → W(s) + 2 ZnCl2(g) + O*", "steps": [{"step": "WOCl4(g) → WOCl4*", "rev-vdW-DF2": [-4.74, 0.0, 3.6, 3.6, 3.6], "r²SCAN+rVV10": [-5.32, 0.0, 3.6, 3.6, 3.6], "optB88-vdW": [-4.64, 0.0, 3.6, 3.6, 3.6], "RPBE": [-2.7, 0.0, 3.6, 3.6, 3.6]}, {"step": "WOCl4* → WCl4* + O*", "rev-vdW-DF2": [-1.08, 0.14, 11.2, 11.5, 11.7], "r²SCAN+rVV10": [-1.16, 0.22, 10.4, 10.8, 11.1], "optB88-vdW": [-1.04, 0.13, 11.3, 11.6, 11.7], "RPBE": [-0.92, 0.09, 11.7, 11.9, 12.0], "bonds_at_the_saddle": "W–O 2.40 Å", "log10_prefactor": 12.7}, {"step": "WCl4* → WCl3* + Cl*", "note": "In DFT further bonds parted beyond its top.", "rev-vdW-DF2": [-0.52, 0.02, 12.6, 12.6, 12.6], "r²SCAN+rVV10": [-0.58, 0.0, 12.8, 12.8, 12.8], "optB88-vdW": [-0.53, 0.03, 12.5, 12.5, 12.6], "RPBE": [-0.84, 0.07, 12.1, 12.2, 12.3], "bonds_at_the_saddle": "W–Cl 2.79 Å", "log10_prefactor": 12.8}, {"step": "WCl3* → WCl2* + Cl*", "rev-vdW-DF2": [-0.89, 0.41, 8.5, 9.3, 9.8], "r²SCAN+rVV10": [-1.0, 0.43, 8.3, 9.1, 9.6], "optB88-vdW": [-0.84, 0.41, 8.5, 9.3, 9.8], "RPBE": [-0.68, 0.56, 6.9, 7.9, 8.6], "bonds_at_the_saddle": "W–Cl 2.46 Å", "log10_prefactor": 12.8}, {"step": "WCl2* → WCl* + Cl*", "rev-vdW-DF2": [0.08, 0.74, 5.3, 6.7, 7.7], "r²SCAN+rVV10": [-0.05, 0.8, 4.7, 6.2, 7.3], "optB88-vdW": [0.09, 0.75, 5.3, 6.7, 7.7], "RPBE": [-0.1, 0.79, 4.8, 6.3, 7.3], "bonds_at_the_saddle": "W–Cl 3.09 Å", "log10_prefactor": 13.2}, {"step": "WCl* → W* + Cl*", "rev-vdW-DF2": [-0.03, 0.47, 7.5, 8.4, 9.0], "r²SCAN+rVV10": [-0.03, 0.55, 6.6, 7.6, 8.3], "optB88-vdW": [0.03, 0.49, 7.3, 8.2, 8.8], "RPBE": [0.32, 0.77, 4.3, 5.7, 6.7], "bonds_at_the_saddle": "W–Cl 2.92 Å", "log10_prefactor": 12.5}, {"step": "Zn* + Cl* → ZnCl*", "times": "2", "rev-vdW-DF2": [0.53, 0.54, 6.9, 7.9, 8.6], "r²SCAN+rVV10": [0.59, 0.61, 6.2, 7.3, 8.1], "optB88-vdW": [0.46, 0.48, 7.5, 8.4, 9.1], "RPBE": [0.43, 0.47, 7.7, 8.6, 9.2], "bonds_at_the_saddle": "Zn–Cl 2.44 Å", "log10_prefactor": 12.7}, {"step": "ZnCl* + Cl* → ZnCl2*", "times": "2", "note": "Its lowest proposed path had no saddle. Any further barrier is the height of a pose on that path over the lowest one.", "rev-vdW-DF2": [0.85, 0.85, 4.6, 6.2, 7.4], "r²SCAN+rVV10": [0.86, 0.86, 4.5, 6.1, 7.3], "optB88-vdW": [0.8, 0.8, 5.1, 6.7, 7.8], "RPBE": [0.68, 0.68, 6.4, 7.7, 8.7], "log10_prefactor": 13.7}, {"step": "ZnCl2* → ZnCl2(g)", "times": "2", "rev-vdW-DF2": [2.21, 2.21, -7.7, -3.8, -1.0], "r²SCAN+rVV10": [2.49, 2.49, -10.7, -6.2, -3.1], "optB88-vdW": [2.23, 2.23, -7.9, -4.0, -1.2], "RPBE": [1.2, 1.2, 3.0, 5.1, 6.5], "log10_prefactor": 15.6}, {"step": "W* → W(s)", "reaction_energy_eV": {"rev-vdW-DF2": -1.3, "r²SCAN+rVV10": -1.36, "optB88-vdW": -1.22, "RPBE": -1.2}}]}, {"dose": "Zn(C2H5)2", "sum": "2 Zn(C2H5)2(g) + O* → 2 Zn* + 3/2 C2H4(g) + 2 C2H6(g) + CO(g) + H2(g)", "steps": [{"step": "Zn(C2H5)2(g) → Zn(C2H5)2*", "times": "2", "rev-vdW-DF2": [-1.81, 0.0, 4.9, 4.8, 4.8], "r²SCAN+rVV10": [-2.24, 0.0, 4.9, 4.8, 4.8], "optB88-vdW": [-1.8, 0.0, 4.9, 4.8, 4.8], "RPBE": [-0.56, 0.0, 4.9, 4.8, 4.8]}, {"step": "Zn(C2H5)2* → Zn(C2H5)* + C2H5*, with no saddle by assumption", "times": "2", "note": "Many starts of Zn(C2H5)2* fell apart as they relaxed on the learned potential PET-MAD, so the simulation lets it split and rejoin with no saddle, beside any path that has one. DFT didn't test that.", "reaction_energy_eV": {"rev-vdW-DF2": -0.83, "r²SCAN+rVV10": -0.89, "optB88-vdW": -0.72, "RPBE": -0.86}}, {"step": "C2H5* → C2H4* + H*", "times": "2", "rev-vdW-DF2": [-0.65, 0.26, 11.2, 11.5, 11.7], "r²SCAN+rVV10": [-0.79, 0.26, 11.2, 11.5, 11.7], "optB88-vdW": [-0.59, 0.31, 10.7, 11.1, 11.4], "RPBE": [-0.55, 0.31, 10.7, 11.1, 11.4], "bonds_at_the_saddle": "C–H 1.52 Å", "log10_prefactor": 13.8}, {"step": "C2H4* → CH2CH* + H*", "times": "1/2", "rev-vdW-DF2": [-0.65, 0.31, 11.0, 11.4, 11.7], "r²SCAN+rVV10": [-0.75, 0.33, 10.8, 11.3, 11.6], "optB88-vdW": [-0.61, 0.34, 10.7, 11.1, 11.5], "RPBE": [-0.62, 0.34, 10.6, 11.1, 11.5], "bonds_at_the_saddle": "C–H 1.65 Å", "log10_prefactor": 14.1}, {"step": "C2H4* → C2H4(g)", "times": "3/2", "rev-vdW-DF2": [1.88, 1.88, -3.1, 0.4, 2.8], "r²SCAN+rVV10": [2.23, 2.23, -6.9, -2.7, 0.2], "optB88-vdW": [1.7, 1.7, -1.3, 1.9, 4.1], "RPBE": [1.05, 1.05, 5.6, 7.6, 9.0], "log10_prefactor": 16.9}, {"step": "CH2CH* → C2H2* + H*", "times": "1/2", "rev-vdW-DF2": [-1.31, 0.09, 12.1, 12.2, 12.3], "r²SCAN+rVV10": [-1.52, 0.04, 12.6, 12.7, 12.7], "optB88-vdW": [-1.26, 0.13, 11.7, 11.9, 12.0], "RPBE": [-1.32, 0.09, 12.1, 12.2, 12.3], "bonds_at_the_saddle": "C–H 1.23 Å", "log10_prefactor": 13.0}, {"step": "C2H2* → CHC* + H*", "times": "1/2", "rev-vdW-DF2": [-0.01, 1.15, 2.6, 4.5, 5.9], "r²SCAN+rVV10": [-0.11, 1.22, 1.9, 3.9, 5.4], "optB88-vdW": [0.02, 1.18, 2.2, 4.2, 5.6], "RPBE": [0.02, 1.21, 1.9, 3.9, 5.4], "bonds_at_the_saddle": "C–H 1.66 Å", "log10_prefactor": 14.6}, {"step": "CHC* → C2* + H*", "times": "1/2", "rev-vdW-DF2": [-0.15, 1.0, 3.8, 5.5, 6.7], "r²SCAN+rVV10": [-0.28, 1.04, 3.5, 5.2, 6.4], "optB88-vdW": [-0.13, 1.04, 3.5, 5.2, 6.4], "RPBE": [-0.12, 1.08, 3.0, 4.9, 6.1], "bonds_at_the_saddle": "C–H 1.61 Å", "log10_prefactor": 14.3}, {"step": "Zn(C2H5)* + H* → Zn* + C2H6*", "times": "2", "rev-vdW-DF2": [0.08, -2.3, 0.4, 2.2], "r²SCAN+rVV10": [0.24, 1.57, -3.2, -0.4, 1.6], "optB88-vdW": [0.04, 1.53, -2.8, -0.1, 1.9], "RPBE": [0.2, 1.73, -5.0, -1.8, 0.4], "bonds_at_the_saddle": "Zn–C 2.25 Å, C–H 1.61 Å", "log10_prefactor": 13.4}, {"step": "C2H6* → C2H6(g)", "times": "2", "rev-vdW-DF2": [0.25, 0.25, 11.8, 12.1, 12.3], "r²SCAN+rVV10": [0.32, 0.32, 11.0, 11.5, 11.8], "optB88-vdW": [0.29, 0.29, 11.3, 11.7, 12.0], "RPBE": [-0.21, 0.0, 13.0, 13.1, 13.1], "log10_prefactor": 14.3}, {"step": "C2* → 2 C*", "times": "1/2", "rev-vdW-DF2": [0.17, 1.89, -6.3, -2.8, -0.4], "r²SCAN+rVV10": [0.07, 1.94, -6.9, -3.3, -0.8], "optB88-vdW": [0.24, 1.89, -6.3, -2.8, -0.4], "RPBE": [0.37, 1.86, -6.0, -2.6, -0.2], "bonds_at_the_saddle": "C–C 2.04 Å", "log10_prefactor": 13.8}, {"step": "C* + O* → CO*", "rev-vdW-DF2": [1.85, 2.49, -13.0, -8.4, -5.2], "r²SCAN+rVV10": [2.06, 2.76, -15.9, -10.8, -7.2], "optB88-vdW": [1.81, 2.45, -12.6, -8.0, -4.9], "RPBE": [1.53, 2.36, -11.6, -7.2, -4.2], "bonds_at_the_saddle": "C–O 1.88 Å", "log10_prefactor": 13.5}, {"step": "CO* → CO(g)", "rev-vdW-DF2": [2.05, 2.05, -5.1, -1.4, 1.2], "r²SCAN+rVV10": [2.33, 2.33, -8.1, -3.9, -1.0], "optB88-vdW": [1.95, 1.95, -4.0, -0.5, 1.9], "RPBE": [1.52, 1.52, 0.5, 3.2, 5.1], "log10_prefactor": 16.6}, {"step": "2 H* → H2*", "rev-vdW-DF2": [1.03, 1.07, 2.5, 4.6, 6.0], "r²SCAN+rVV10": [1.21, 1.23, 0.6, 3.0, 4.8], "optB88-vdW": [1.0, 1.05, 2.8, 4.7, 6.1], "RPBE": [1.01, 1.06, 2.7, 4.7, 6.1], "bonds_at_the_saddle": "H–H 1.05 Å", "log10_prefactor": 14.0}, {"step": "H2* → H2(g)", "rev-vdW-DF2": [0.43, 0.43, 10.3, 11.0, 11.5], "r²SCAN+rVV10": [0.58, 0.58, 8.8, 9.7, 10.4], "optB88-vdW": [0.37, 0.37, 11.0, 11.5, 11.9], "RPBE": [0.25, 0.25, 12.2, 12.6, 12.8], "log10_prefactor": 14.8}]}]}, "competing_reactions": {"fastest_steps_of_each_reactant_and_ligand": {"WOCl4*": [{"step": "WOCl4* → WOCl3* + Cl*", "note": "Its lowest proposed path had no saddle. Any further barrier is the height of a pose on that path over the lowest one.", "rev-vdW-DF2": [-1.22, 0.0, 13.0, 13.1, 13.1], "r²SCAN+rVV10": [-1.28, 0.0, 13.0, 13.1, 13.1], "optB88-vdW": [-1.22, 0.0, 13.0, 13.1, 13.1], "RPBE": [-1.4, 0.0, 13.0, 13.1, 13.1], "log10_prefactor": 13.1}, {"step": "WOCl4* + Zn* → WOCl3* + ZnCl*", "note": "Its top isn't a converged saddle, but is held where a learned potential's was.", "rev-vdW-DF2": [-0.69, 0.0, 12.9, 12.9, 12.9], "r²SCAN+rVV10": [-0.69, 0.09, 11.9, 12.0, 12.2], "optB88-vdW": [-0.76, 0.0, 13.0, 12.9, 12.9], "RPBE": [-0.98, 0.0, 13.0, 13.1, 13.1], "log10_prefactor": 12.9}, {"step": "WOCl4* → WCl4* + O*", "values": "as above"}, {"step": "WOCl4* → WOCl4(g)", "rev-vdW-DF2": [4.74, 4.74, -31.9, -23.3, -17.2], "r²SCAN+rVV10": [5.32, 5.32, -38.1, -28.4, -21.6], "optB88-vdW": [4.64, 4.64, -30.9, -22.4, -16.5], "RPBE": [2.7, 2.7, -10.2, -5.4, -2.0], "log10_prefactor": 18.4}], "Zn(C2H5)2*": [{"step": "Zn(C2H5)2* → Zn(C2H5)* + C2H5*", "rev-vdW-DF2": [-0.83, 0.02, 12.4, 12.4, 12.5], "r²SCAN+rVV10": [-0.89, 0.07, 11.8, 11.9, 12.0], "optB88-vdW": [-0.72, 0.0, 12.6, 12.6, 12.6], "RPBE": [-0.86, 0.0, 12.8, 12.7, 12.7], "bonds_at_the_saddle": "Zn–C 2.71 Å", "log10_prefactor": 12.6}, {"step": "Zn(C2H5)2* → Zn(C2H5)2(g)", "rev-vdW-DF2": [1.81, 1.81, -1.8, 1.5, 3.7], "r²SCAN+rVV10": [2.24, 2.24, -6.3, -2.3, 0.6], "optB88-vdW": [1.8, 1.8, -1.7, 1.5, 3.8], "RPBE": [0.56, 0.56, 11.5, 12.4, 13.1], "log10_prefactor": 17.4}], "C2H5*": [{"step": "C2H5* → C2H4* + H*", "values": "as above"}, {"step": "C2H5* → CH3CH* + H*", "rev-vdW-DF2": [-0.49, 0.44, 9.7, 10.3, 10.7], "r²SCAN+rVV10": [-0.58, 0.46, 9.5, 10.2, 10.6], "optB88-vdW": [-0.45, 0.48, 9.2, 9.9, 10.4], "RPBE": [-0.44, 0.5, 9.1, 9.8, 10.3], "bonds_at_the_saddle": "C–H 1.64 Å", "log10_prefactor": 14.2}, {"step": "C2H5* → CH2* + CH3*", "rev-vdW-DF2": [-0.6, 1.15, 2.4, 4.4, 5.9], "r²SCAN+rVV10": [-0.73, 1.25, 1.3, 3.5, 5.1], "optB88-vdW": [-0.55, 1.13, 2.6, 4.6, 6.1], "RPBE": [-0.5, 1.17, 2.2, 4.3, 5.8], "bonds_at_the_saddle": "C–C 2.11 Å", "log10_prefactor": 14.6}]}, "the_precursor_alone": {"about": "One dose and purge of the precursor on the clean face at 400 °C, in rev-vdW-DF2's simulation.", "gases_given_off_less_taken_up_per_nm2": {"WOCl4(g)": -5.4, "WOCl3(g)": 2.6, "Cl2(g)": 1.2, "WO2Cl2(g)": 0.52, "WCl4(g)": 0.2}, "left_on_each_nm2": {"Cl*": 9.3, "O*": 1.7}, "doubt": "For its gases to leave at 400 °C, the model's crowding has to weaken their binding: WOCl3's by at least 2.3 eV, Cl2's by at least 3.4 eV and WO2Cl2's by at least 1.5 eV. On a real face they may stay, or react in another way.", "one_of_its_routes": "WOCl4(g) → WOCl3(g) + Cl*", "steps": [{"step": "WOCl4(g) → WOCl4*", "values": "as above"}, {"step": "WOCl4* → WOCl3* + Cl*, with no saddle by assumption", "note": "Many starts of WOCl4* fell apart as they relaxed on the learned potential PET-MAD, so the simulation lets it split and rejoin with no saddle, beside any path that has one. DFT didn't test that.", "reaction_energy_eV": {"rev-vdW-DF2": -1.22, "r²SCAN+rVV10": -1.28, "optB88-vdW": -1.22, "RPBE": -1.4}}, {"step": "WOCl3* → WOCl3(g)", "rev-vdW-DF2": [5.07, 5.07, -33.8, -24.6, -18.1], "r²SCAN+rVV10": [5.44, 5.44, -37.8, -27.9, -20.9], "optB88-vdW": [5.01, 5.01, -33.2, -24.1, -17.7], "RPBE": [3.43, 3.43, -16.4, -10.2, -5.9], "log10_prefactor": 20.0}]}, "by_thermodynamics": {"about": "Each reactant's most favourable overall reaction by itself or with the film, whatever its rate, among the calculated solids and this network's gases, by rev-vdW-DF2's free energy at 300 °C.", "WOCl4": "none", "Zn(C2H5)2": {"reaction": "4 W(s) + Zn(C2H5)2(g) → 4 WC(s) + Zn(s) + 5 H2(g)", "electronic energy, and free energy at 200, 300 and 400 °C with each gas at 1 bar, in eV": {"rev-vdW-DF2": [-1.54, -4.38, -4.76, -5.14], "r²SCAN+rVV10": [-1.21, -4.05, -4.43, -4.82], "optB88-vdW": [-1.36, -4.2, -4.58, -4.96], "RPBE": [0.39, -2.46, -2.83, -3.22]}, "agreement": "The functionals agree on the sign at 300 °C, where they differ by up to 1.93 eV, or 47% of its mean size."}}, "decomposition_in_the_gas": {"method": "Single points in Gaussian bases in our DFT code, on PBE0-D3(BJ) structures, for the single steps that a search with the learned potential OrbMol-v2 found likeliest. Saddles have transition-state theory's rates, and bonds that break without one a ceiling, from rejoining at every collision. The rates are for 10 Pa of the vapour in 100 Pa of N2, and are forward ones alone, so less is lost where the products rejoin. Surfaces, chains and routes of several steps aren't counted, and can be far faster. Against 5 measured rates of silanes' and aluminium alkyls' eliminations at high pressure, the rates were off by a mean factor of 18.1 in ωB97M-V, 19.8 in PBE0-D3(BJ) and 86.0 in r²SCAN-D4. As free-energy barriers, in ωB97M-V, 8 differences between them of over 0.2 eV (0.68 on average) were 29% off, and 100% had the right sign. So ωB97M-V missed our pass mark (tenfold, with differences under 50% off and 85% right in sign). No transition metal's rate was checked, nor the slowing at low pressure. These rates aren't in the simulation.", "WOCl4": {"fastest_at_400_°C": "WOCl4 → WOCl3 + Cl", "log10 of a ceiling on the calculated channels' forward rate per second at 200, 300 and 400 °C": {"ωB97M-V": [-11.9, -7.3, -4.2], "PBE0-D3(BJ)": [-13.7, -8.6, -5.3], "r²SCAN-D4": [-15.8, -10.2, -6.5], "ωB97M(2)": [-13.5, -8.5, -5.1], "CCSD(T)": [-12.6, -7.8, -4.6]}}, "Zn(C2H5)2": {"fastest_at_400_°C": "Zn(C2H5)2 → Zn(C2H5) + C2H5", "doubts": ["The total lacks Zn(C2H5)2 → Zn(CH3CH) + C2H6, which has no rate but may be faster."], "log10 of a ceiling on the calculated channels' forward rate per second at 200, 300 and 400 °C": {"ωB97M-V": [-8.5, -4.7, -1.7], "PBE0-D3(BJ)": [-8.0, -4.0, -0.7], "r²SCAN-D4": [-6.4, -2.9, 0.0], "ωB97M(2)": [-8.7, -5.0, -2.1], "CCSD(T)": [-8.4, -4.7, -2.1]}}}}, "simulated_growth": {"about": "Simulated every 25 °C. Growth is the metal's atoms a nm² in the last cycle, and counts from 0.15. It's unlimited, as in chemical vapour deposition, if it's over 30 or if a dose of the precursor by itself still deposits over a quarter as much after 200 to 1,900 s of it, on the shared steps, which lack any traps or routes that this cycle's add. That deposit may then still be changing, by tenfold or more. What one reactant deposits otherwise is named at about that share, and etching is a net loss of the metal. Such rates assume an endless supply of gas. Self-limited growth needn't be saturated, since the cycle may clear the residues that stop a reactant by itself. A window is where growth is self-limited, the metal's share of the deposit is within 9 at.% of the film's, the precursor doesn't go on depositing with its residues, and no foreign solid is named. One is named only if it's favoured at the end of every dose (in unlimited growth, of the precursor's), among the elements and the incomplete set of compounds, nearly all binary, that were calculated. The face also has to hold over one atom a nm² of each of its foreign elements, even if only in whole ligands, so a solid may be favoured within a window too. Of several, the one that gains most for each of its atoms is named, though another may be more stable. Where the cycles swing, and no solid passes that test in all of them, one that passes it in over half of them is named. All four functionals put every checked deposition from a halide, a carbonyl or RuO4 too far uphill, by about half of its enthalpy's mean size, so a lack of growth, or etching, may be false even where they agree.", "doubt": "WCl4 leaves as fast as its vapour pressure in the model allows at 75 °C in r²SCAN+rVV10. That rate is an upper bound, and the pressure can be several powers of ten off, so any etching, onset or end of growth there is unsure.", "rev-vdW-DF2": {"outcomes": {"50 to 650 °C": "no growth of W, with solid C favoured"}, "°C": [100, 150, 200, 250, 300, 350, 400], "W in a cycle": [0, 0, 0, 0, 0, 0, 0], "W from the precursor alone": [0.021, 0, 0, 0, 0, 0, 0], "earlier_cycles_that_did_grow_where_the_last_doesn't,_if_ten_or_more": {"75 °C": 12}, "at_400_°C_where_the_cycles_give_no_growth": {"left_on_each_nm2": {"C2*": 7.0, "Zn(C2H5)*": 2.7}}}, "r²SCAN+rVV10": {"outcomes": {"50 to 650 °C": "no growth of W, with solid C favoured"}, "°C": [100, 150, 200, 250, 300, 350, 400], "W in a cycle": [0, 0, 0, 0, 0, 0, 0], "W from the precursor alone": [0, 0, 0, 0, 0, 0, 0], "at_400_°C_where_the_cycles_give_no_growth": {"left_on_each_nm2": {"Zn*": 14, "C2*": 4.8, "O*": 4.5, "Zn(C2H5)*": 3.9}}}, "optB88-vdW": {"outcomes": {"50 to 650 °C": "no growth of W, with solid C favoured"}, "°C": [100, 150, 200, 250, 300, 350, 400], "W in a cycle": [0.096, 0, 0, 0, 0, 0, 0], "W from the precursor alone": [0.02, 0, 0, 0, 0, 0, 0], "still_changing_in_the_last_cycle": "100 °C", "earlier_cycles_that_did_grow_where_the_last_doesn't,_if_ten_or_more": {"100 °C": 84}, "at_400_°C_where_the_cycles_give_no_growth": {"left_on_each_nm2": {"C2*": 7.0, "Zn(C2H5)*": 3.8}}}, "RPBE": {"outcomes": {"50 °C": "no growth of W, with solid C favoured", "75 to 250 °C": "no growth of W", "275 to 650 °C": "no growth of W, with solid C favoured"}, "°C": [100, 150, 200, 250, 300, 350, 400], "W in a cycle": [0, 0, 0, 0, 0, 0, 0], "W from the precursor alone": [0, 0, 0, 0, 0, -0.009, -0.38], "at_400_°C_where_the_cycles_give_no_growth": {"left_on_each_nm2": {"C2*": 7.0, "Zn(C2H5)*": 0.19, "O*": 0.099}}}, "rev-vdW-DF2, if every adsorbate crowds every other": {"50 to 75 °C": "no growth of W", "100 to 125 °C": "no growth of W, with solid WCl2 favoured", "150 °C": "no growth of W, with solid WCl4 favoured", "175 to 275 °C": "no growth of W, with solid WCl3 favoured", "300 to 475 °C": "no growth of W", "500 °C": "etching", "525 to 625 °C": "no growth of W, with solid WC favoured", "650 °C": "no growth of W, with solid W17O47 favoured"}, "rev-vdW-DF2, if a metal atom can join or leave the film with one halogen, as at a kink": {"50 to 650 °C": "no growth of W, with solid C favoured"}}, "one_simulated_cycle": {"about": "Cycle 100 of rev-vdW-DF2's simulation at 400 °C, on each nm². Only the largest amounts are given.", "doses": [{"dose": "WOCl4", "gases_given_off_less_taken_up": {}, "left_after_its_purge": {"C2*": 7.0, "Zn(C2H5)*": 2.7}}, {"dose": "Zn(C2H5)2", "gases_given_off_less_taken_up": {}, "left_after_its_purge": {"C2*": 7.0, "Zn(C2H5)*": 2.7}}]}, "simulated_window_up_to_400_°C": {"rev-vdW-DF2": "none", "r²SCAN+rVV10": "none", "optB88-vdW": "none", "RPBE": "none", "agreement": "No functional has one.", "rev-vdW-DF2, if every adsorbate crowds every other": "none", "rev-vdW-DF2, if the steps whose tops weren't found have no barrier": "none", "rev-vdW-DF2, if a metal atom can join or leave the film with one halogen, as at a kink": "none"}}